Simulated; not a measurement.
{"formula": "TlAlCl4", "space_group": "Pnma", "property": "spin–orbit splittings at the band edges", "method": {"name": "r²SCAN with spin–orbit coupling", "program": "dft", "known_error": "In our tests on 11 semiconductors with no atom heavier than tellurium, r²SCAN's split-off energies were typically 5% under the measured ones (in Carrier and Wei, arXiv:cond-mat/0403409), while its gaps are usually too narrow, and its spin splittings have had only one test against measurement (Sakano et al., arXiv:1205.3005)."}, "notes": ["The bands, and so the gap, were made self-consistent with spin–orbit coupling, with no atom moved.", "The crystal has an inversion, which with time reversal keeps every level twofold, so no band's spins are split.", "Coordinates of k are in the reciprocal axes of the conventional cell.", "The remaining notes are on the crystal's structure and ground state.", "Without spin–orbit coupling, the gap in r²SCAN+rVV10 of a halide of Tl or Pb is typically about 10% too narrow.", "With spin–orbit coupling a gap in r²SCAN+rVV10 is usually too narrow, so it needn't be nearer the real one than the gap without."], "values": {"r²SCAN_gap_without_the_coupling_eV": 5.24, "r²SCAN_gap_with_the_coupling_eV": 4.76, "valence_top_at": "near k = (0, 0.08, 0)", "conduction_bottom_at": "near k = (0, 0.29, 0.29)", "valence_spin_splitting_meV": 0, "valence_spin_splitting_coefficient_α_eV_Å": 0, "conduction_spin_splitting_meV": 0, "conduction_spin_splitting_coefficient_α_eV_Å": 0}, "structure": {"cell": {"a": 10.573, "b": 6.932, "c": 9.211}, "sites": [["Tl", "4c", 0.1912, 0.25, 0.2069], ["Al", "4c", 0.0665, 0.25, 0.6878], ["Cl", "4c", 0.2368, 0.25, 0.5617], ["Cl", "4c", 0.3998, 0.25, 0.9435], ["Cl", "8d", 0.0689, 0.0009, 0.826]], "relaxed_in": "r²SCAN+rVV10", "starting_structure": "a calculated one from the Materials Project"}, "ground_state": {"method": "r²SCAN+rVV10", "program": "dft", "energy_above_hull_meV_per_atom": 0, "magnetic_order": "none"}, "notes_on_the_results": {"notes": ["Without the coupling, neither edge is a threefold level that lies clear of the other bands, so no split-off energy is given."]}, "run_times": {"this_property": ["r²SCAN single point (24 atoms, 16 k-points): 18 s on 4 vCPUs (AMD EPYC).", "r²SCAN single point (24 atoms, 60 k-points): 9 s on 16 vCPUs (AMD EPYC).", "r²SCAN single point with band energies, 5 runs (24 atoms, 16 k-points): from 8 s (bands at 14 k-points) to 15 s (bands at 27 k-points) on 16 vCPUs (AMD EPYC), summing to 55 s.", "r²SCAN single point with band energies (24 atoms, 16 k-points, bands at 5 k-points): 20 s on 4 vCPUs (AMD EPYC).", "r²SCAN+SOC single point with band energies (24 atoms, 16 k-points, with a search for the band edges over many further k-points): 25 s on 16 vCPUs (AMD EPYC).", "Together these used 26 vCPU-minutes."]}}